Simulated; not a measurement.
{"formula": "CaLaGa3O7", "space_group": "Cmm2", "property": "dielectric response", "method": {"name": "r²SCAN perturbation theory, at 0 K", "program": "dft", "known_error": "In our tests against measurements, in r²SCAN, electronic permittivities of main-group and closed-shell compounds were typically 4% too high (65 crystals)."}, "notes": ["The indices and the reflectance, at normal incidence, hold well below the gap and above the vibrations, and the polarisability is by Clausius and Mossotti's relation. A single permittivity is a mean over directions, and the single index and the reflectance follow from the mean electronic permittivity. The principal indices are listed lowest first, and the birefringence is their spread.", "Tensors have x along a and y in the plane of a and b, and a Born tensor is that of the atom at its site's listed position, with a row for each direction of the field. An element's sites are numbered in the structure's order.", "The listed frequencies are harmonic, at Γ and transverse, with each degenerate set given once, and a negative one is imaginary. Stability away from Γ wasn't calculated.", "The remaining notes are on the crystal's structure and ground state.", "The gap in r²SCAN is typically 20 to 30% too narrow, by our tests."], "values": {"static_permittivity": null, "electronic_permittivity": 3.46, "ionic_permittivity": null, "refractive_index": 1.86, "principal_refractive_indices": [1.83, 1.87, 1.878], "birefringence": 0.048, "reflectance_below_the_gap": 0.09, "electronic_polarisability_Å3_per_formula_unit": 17.9, "static_permittivity_tensor": null, "electronic_permittivity_tensor": [[3.35, 0, 0], [0, 3.53, 0], [0, 0, 3.5]], "born_charges_e": [{"site": "Ca", "mean": 2.49, "tensor": [[2.76, 0, -0.16], [0, 2.32, 0], [-0.16, 0, 2.39]]}, {"site": "La", "mean": 4.02, "tensor": [[3.38, 0, 0], [0, 4.56, -0.28], [0, -0.11, 4.13]]}, {"site": "Ga1", "mean": 2.74, "tensor": [[3.09, -0.21, 0], [-0.21, 2.79, 0], [0, 0, 2.33]]}, {"site": "Ga2", "mean": 2.55, "tensor": [[2.33, 0, -0.16], [0, 2.61, 0], [0.14, 0, 2.71]]}, {"site": "Ga3", "mean": 2.57, "tensor": [[2.41, 0, 0], [0, 2.65, 0.11], [0, -0.09, 2.65]]}, {"site": "O1", "mean": -2.04, "tensor": [[-1.54, 0, 0], [0, -2.66, 0], [0, 0, -1.92]]}, {"site": "O2", "mean": -2.22, "tensor": [[-2.32, 0, 0], [0, -2.02, 0], [0, 0, -2.31]]}, {"site": "O3", "mean": -2.06, "tensor": [[-1.92, 0, 0.22], [0, -1.97, 0], [0.27, 0, -2.3]]}, {"site": "O4", "mean": -2.09, "tensor": [[-1.59, 0, 0], [0, -2.36, -0.26], [0, -0.37, -2.32]]}, {"site": "O5", "mean": -2.07, "tensor": [[-2.4, -0.03, -0.44], [-0.05, -1.84, 0.31], [-0.41, 0.33, -1.96]]}, {"site": "O6", "mean": -1.98, "tensor": [[-1.87, 0.29, 0], [0.26, -2.29, -0.12], [0.13, -0.2, -1.78]]}], "infrared_active_frequencies_cm-1": [58, 67, 99, 104, 114, 116, 122, 137, 146, 146, 158, 165, 165, 169, 179, 195, 207, 209, 214, 221, 228, 230, 234, 235, 241, 252, 258, 270, 276, 297, 301, 311, 330, 399, 411, 414, 465, 503, 509, 516, 521, 533, 536, 552, 645, 648, 649, 660, 661, 673, 674, 693, 745, 770, 787, 798], "permittivity_that_each_adds": null, "other_optical_frequencies_cm-1": [-26, 63, 142, 157, 170, 214, 230, 284, 302, 512, 515, 677, 749], "highest_polar_longitudinal_frequency_cm-1": 807}, "structure": {"cell": {"a": 11.117, "b": 11.372, "c": 5.267}, "sites": [["Ca", "4d", 0.1589, 0, 0], ["La", "4e", 0, 0.3357, 0.0256], ["Ga", "4c", 0.25, 0.25, 0.5288], ["Ga", "4d", 0.3514, 0, 0.5524], ["Ga", "4e", 0, 0.14, 0.4822], ["O", "2a", 0, 0, 0.3125], ["O", "2b", 0, 0.5, 0.7105], ["O", "4d", 0.3608, 0, 0.2108], ["O", "4e", 0, 0.1399, 0.8239], ["O", "8f", 0.124, 0.2179, 0.3166], ["O", "8f", 0.2139, 0.3756, 0.733]], "relaxed_in": "r²SCAN", "starting_structure": "a calculated one from the Materials Project"}, "ground_state": {"method": "r²SCAN", "program": "dft", "energy_above_hull_meV_per_atom": 2, "magnetic_order": "none"}, "notes_on_the_results": {"notes": ["The static permittivity is too unsure to count as a result. A vibration at Γ is imaginary, at 26i cm⁻¹, so in r²SCAN the crystal would distort, unless zero-point motion or heat holds it. The ions' response holds only at a minimum. Moving the atoms along the vibration at 26i cm⁻¹ would lower the space group to P2. As calculated, the static permittivity would be 14.7 along a, 18.4 along b and 9.19 along c, with a mean of 14.1.", "The lowest optical vibration's kinetic energy is 45% Ca and 43% O, and the highest one's 92% O.", "By site, the lowest vibration's kinetic energy is 45% Ca and 29% O5."]}, "run_times": {"this_property": ["r²SCAN DFPT Γ-point phonons, permittivity and Born charges with their ground state (24 atoms, 24 k-points, further k-points of its own for the field's response): 2.6 min on 4 vCPUs (AMD EPYC 9R45)."]}}